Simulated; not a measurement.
{"material": "amorphous Si₉₂Ca₈ oxynitride with 28% N", "nominal_atomic_percent": {"Ca": 2.98, "N": 17.57, "O": 45.18, "Si": 34.27}, "how_its_cells_were_made": "The learned potential PET-MAD-S 1.6 cooled 6 melts of about 102 atoms (starting temperature 4000 to 4300 K) at 88 to 95 K/ps, with its pressure corrected to DFT's, to 45% of their starting temperature, and then to 300 K in a few ps. VASP, in r²SCAN+rVV10 without spin, then relaxed each glass's atoms and volume at 0 K. Springs kept the hot anions from pairing. So fast a quench leaves more disorder than a real glass has, and the composition may really crystallise or unmix.", "cell": "Number 2 of 6. One cell's values scatter about the glass's.", "atoms_in_the_cell": {"Ca": 3, "N": 18, "O": 46, "Si": 35}, "structure": {"method": "A learned potential's quench, last relaxed in r²SCAN+rVV10 by our DFT code.", "cubic_cell_side_angstrom": 11.197, "positions_angstrom": {"Ca": [[9.33, 5.24, 3.07], [8.61, 7.14, 10.91], [8.69, 10.8, 5.39]], "N": [[9.38, 2.66, 11.12], [5.06, 0.31, 5.78], [3.75, 1.24, 3.98], [5.49, 2.81, 9.23], [2.0, 8.87, 7.87], [9.24, 9.92, 3.48], [5.25, 1.21, 0.48], [0.97, 1.42, 4.21], [8.29, 7.12, 3.87], [0.43, 6.8, 9.05], [0.68, 1.93, 7.08], [11.14, 5.3, 7.06], [1.59, 3.92, 8.84], [8.22, 3.27, 2.4], [11.02, 10.62, 6.65], [3.05, 1.94, 10.24], [10.08, 0.13, 1.01], [2.21, 10.89, 5.85]], "O": [[8.84, 5.28, 0.8], [2.39, 3.41, 2.86], [7.84, 3.69, 4.94], [7.22, 8.1, 9.13], [9.37, 1.67, 4.26], [3.85, 9.65, 4.13], [10.99, 9.49, 9.24], [8.86, 8.69, 1.39], [1.86, 4.07, 0.27], [0.57, 1.9, 10.85], [1.98, 7.67, 2.67], [0.84, 6.05, 4.6], [8.72, 9.73, 7.86], [9.96, 7.88, 6.94], [6.83, 3.67, 0.16], [8.23, 2.89, 8.74], [10.79, 3.83, 4.52], [5.25, 3.26, 5.07], [10.58, 7.44, 2.85], [3.47, 10.5, 0.0], [8.97, 6.63, 8.67], [0.73, 5.4, 2.17], [10.96, 2.54, 2.15], [7.44, 10.95, 1.6], [6.15, 8.51, 4.72], [4.52, 8.56, 9.64], [1.91, 4.05, 5.99], [6.76, 1.43, 4.07], [1.98, 8.44, 10.54], [2.54, 6.2, 7.49], [1.52, 8.24, 5.62], [3.31, 5.6, 1.72], [7.47, 7.57, 6.58], [3.99, 8.09, 0.98], [2.56, 1.14, 1.64], [4.45, 0.46, 8.51], [4.39, 7.18, 3.46], [4.03, 7.81, 6.08], [6.74, 1.34, 7.36], [6.26, 5.82, 5.13], [9.66, 0.64, 8.98], [6.55, 4.12, 7.14], [7.34, 1.19, 10.44], [6.35, 10.01, 10.59], [6.03, 9.9, 7.82], [3.42, 2.58, 7.5]], "Si": [[4.03, 1.99, 8.86], [3.62, 11.02, 4.96], [3.49, 8.92, 10.87], [8.86, 1.8, 9.78], [4.57, 8.29, 4.61], [6.44, 4.28, 5.54], [10.38, 6.61, 7.83], [5.56, 0.17, 7.36], [0.53, 4.77, 5.53], [3.52, 0.88, 0.35], [3.44, 7.15, 2.17], [10.82, 2.34, 3.75], [2.07, 4.56, 1.77], [1.85, 3.04, 7.31], [8.35, 3.73, 0.82], [6.76, 2.83, 8.07], [7.13, 7.23, 5.03], [8.39, 8.04, 7.8], [0.91, 0.82, 5.93], [2.37, 1.8, 3.15], [1.05, 8.42, 9.21], [1.25, 9.62, 6.49], [10.56, 1.68, 0.76], [0.77, 6.73, 3.13], [1.26, 5.49, 8.27], [9.16, 8.29, 3.06], [2.59, 7.65, 6.78], [5.99, 9.14, 9.26], [7.98, 2.51, 3.79], [10.16, 10.47, 8.21], [6.08, 2.41, 10.76], [9.03, 10.39, 1.84], [6.58, 0.08, 0.32], [5.25, 1.67, 4.7], [1.66, 2.97, 10.32]]}}, "density": {"method": "The volume that VASP's r²SCAN+rVV10 gave after the learned potential's quench.", "known_error": "It was 4% from the measured density (root mean square) in 45 oxide glasses and dense films.", "g_per_cm3": 2.47}, "thermal_conductivity": {"method": "Calculated by the harmonic theory of Allen and Feldman, in r²SCAN+rVV10 without spin, by our plane-wave PAW DFT code. That relaxed the cell's atoms again at its volume, to 0.003 eV/Å, and found its force constants by perturbation theory, at 500 eV and Γ. They were interpolated to 4×4×4 wavevectors, with the long-ranged forces of the Born charges. A mode's diffusivity sums its couplings to the others by the heat flux, and we gave that sum's delta function a Gaussian's standard deviation of 1.5 meV, which is four spacings of the lower half of the modes. The modes have Bose–Einstein statistics, and the structure is frozen at every temperature. Anharmonicity, the long free paths of sound waves, any electrons' heat and a film's interfaces are left out.", "known_error": "It usually reads low, and it failed its check on films. For about 55 bulk oxide glasses at room temperature, it gave a median 0.8 of the measured value, and 0.65 to 1.1 for eight in ten. About a quarter of those were measured as diffusivities, which we multiplied by our own heat capacities. For 19 oxide and nitride films the median was 0.8 too, but that range was 0.5 to 1.6, and it predicted the changes between one laboratory's films no better than assuming none. In–Zn and In–Ga–Zn oxides read 0.45 to 0.75, and no oxide of Hf or Zr could be checked. Other temperatures are nearly unchecked, and the cold values can be much lower still, as Si₃N₄'s was at 100 K.", "at_300_k_w_per_m_k": 0.974, "along_x_y_and_z_at_300_k_w_per_m_k": [0.96, 0.967, 0.996], "by_temperature_w_per_m_k": {"100 K": 0.439, "150 K": 0.641, "200 K": 0.787, "250 K": 0.894, "300 K": 0.974, "400 K": 1.08, "500 K": 1.15, "600 K": 1.19}}, "dielectric_response": {"method": "Perturbation theory in r²SCAN+rVV10 by our DFT code, on a shifted 2×2×2 mesh, with the ions' part from the harmonic modes at Γ. One soft mode can dominate that part in a cell.", "known_error": "These weren't themselves checked against measurements. In 356 oxide cells both constants were a median 2% above those of a method in VASP, whose static constant erred by about 25% against measured oxides. That one was 1.6 to 1.8 times too high for five of nine films with much La or Zr, and only 0.4 to 0.6 of the four highest measured constants, those of Nb₂O₅, SrTa₂O₆, LaLuO₃ and a bismuth borate.", "electronic_dielectric_constant": 2.63, "static_dielectric_constant": 5.54, "mean_born_charges_e": {"Ca": 2.36, "N": -2.06, "O": -1.74, "Si": 3.14}}, "run_times": ["r²SCAN+rVV10 relaxation, perturbation theory with a field and Allen–Feldman sums in our DFT code (102 atoms): 827 s on 16 vCPUs (Intel Xeon)."]}